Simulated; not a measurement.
{"formula": "TaNbCAs", "space_group": "P-6m2", "property": "orbital make-up of the electronic states", "method": {"name": "r²SCAN, with Löwdin's projections of the states", "program": "our DFT code", "known_error": "In our tests on 61 crystals, our DFT code and VASP agreed within 0.05 eV on a centre and 1 point on a share nine times in ten, but another choice of orbitals often changes a share by 10 to 60% of itself, and typically moves a centre by 0.1 eV, or by 0.3 for an early metal's d and 0.7 for a metal's p."}, "notes": ["Our DFT code projects the states on free atoms' orbitals, made orthogonal by Löwdin's method, and our own script averages over energy, so counts and shares are approximate.", "A shell's centre is the mean energy of the middle 80% of its filled states, over all its element's atoms, and its marks are the means around their 10% and 90% points. Its count includes its share of the bonds, so a formally empty shell has one too.", "Energies are from the Fermi level, and states are counted down to −17 eV. A shell may have gaps between its marks, so its centre is a mean and needn't be a level. Weight in a distant band can pull a mark far out, and the centre too.", "Densities of states are of both spins, and are converged to about 5%, except beside narrow peaks and in dips. Those at the Fermi level are averaged over about 0.1 eV, so beside a steep edge they take in its tail.", "The rest of the states lies in shells that aren't named, such as most elements' outer s, or in no orbital, as between the atoms. Most metals' empty p shells aren't projected on, so their neighbours' counts and shares take in part of that weight.", "These states are calculated without spin–orbit coupling, which would split Ta 5d."], "structure": {"cell": {"a": 3.34, "c": 11.829}, "sites": [["Ta", "2g", 0, 0, 0.3444], ["Nb", "2h", "1/3", "2/3", 0.156], ["C", "2i", "2/3", "1/3", 0.2529], ["As", "1a", 0, 0, 0], ["As", "1d", "1/3", "2/3", 0.5]], "relaxed_in": "r²SCAN", "starting_structure": "a calculated one from the Open Quantum Materials Database"}, "values": {"filled_shells": {"Ta 5d": {"electrons_per_atom": 3.9, "centre_eV": -4.16, "lower_mark_eV": null, "upper_mark_eV": -1.1}, "Nb 4d": {"electrons_per_atom": 4.1, "centre_eV": -3.82, "lower_mark_eV": null, "upper_mark_eV": -1.0}, "C 2p": {"electrons_per_atom": 3.3, "centre_eV": -5.04, "lower_mark_eV": -6.8, "upper_mark_eV": -3.2}, "As 4s": {"electrons_per_atom": 1.5, "centre_eV": -12.19, "lower_mark_eV": -13.5, "upper_mark_eV": -8.9}, "As 4p": {"electrons_per_atom": 3.6, "centre_eV": -4.26, "lower_mark_eV": -6.8, "upper_mark_eV": -1.7}}, "states_at_the_fermi_level_per_eV_per_atom": 0.31, "mean_states_per_eV_per_atom_in_ranges_from_the_fermi_level": {"−1.5 to 0 eV": 0.26, "−0.3 to 0 eV": 0.31, "0 to 0.3 eV": 0.34, "0 to 1.5 eV": 0.49}, "shares_at_the_fermi_level_percent": {"Nb 4d": 42, "Ta 5d": 35, "As 4p": 12, "C 2p": 6, "As 4s": 1, "the rest": 3}, "states_at_the_fermi_level_per_eV_per_atom_of_its_element": {"Ta 5d": 0.44, "Nb 4d": 0.53, "C 2p": 0.076, "As 4s": 0.014, "As 4p": 0.15}}, "ground_state": {"method": "r²SCAN", "program": "our DFT code", "energy_above_hull_meV_per_atom": 26, "magnetic_order": "none"}, "notes_on_the_results": {"notes": ["Part of Ta 5d lies far down, among the s bands, which pull its lower mark down to −9.8 eV, so that isn't given as a value.", "Part of Nb 4d lies far down, among the s bands, which pull its lower mark down to −9.1 eV, so that isn't given as a value.", "Within 1.5 eV of the Fermi level the density of states, per eV and atom and averaged over about 0.1 eV, is highest (0.87) at the upper end of that range. Within 1.5 eV of the Fermi level it is lowest (0.17) at −1.05 eV."]}, "run_times": {"this_property": ["Our DFT code, r²SCAN single point with density of states (8 atoms, 432 k-points, 3,174-point k-mesh for the density of states): 58 s on 4 vCPUs (AMD EPYC)."]}}